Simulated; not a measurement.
{"formula": "Mg3V2Al18", "space_group": "Fd-3m", "property": "orbital make-up of the electronic states", "method": {"name": "r²SCAN, with Löwdin's projections of the states", "program": "our DFT code", "known_error": "In our tests on 61 crystals, our DFT code and VASP agreed within 0.05 eV on a centre and 1 point on a share nine times in ten, but another choice of orbitals often changes a share by 10 to 60% of itself, and typically moves a centre by 0.1 eV, or by 0.3 for an early metal's d and 0.7 for a metal's p."}, "notes": ["Our DFT code projects the states on free atoms' orbitals, made orthogonal by Löwdin's method, and our own script averages over energy, so counts and shares are approximate.", "A shell's centre is the mean energy of the middle 80% of its filled states, over all its element's atoms, and its marks are the means around their 10% and 90% points. Its count includes its share of the bonds, so a formally empty shell has one too.", "Energies are from the Fermi level, and states are counted down to −17 eV. A shell may have gaps between its marks, so its centre is a mean and needn't be a level. Weight in a distant band can pull a mark far out, and the centre too.", "Densities of states are of both spins, and are converged to about 5%, except beside narrow peaks and in dips. Those at the Fermi level are averaged over about 0.1 eV, so beside a steep edge they take in its tail.", "The rest of the states lies in shells that aren't named, such as most elements' outer s, or in no orbital, as between the atoms. Most metals' empty p shells aren't projected on, so their neighbours' counts and shares take in part of that weight."], "values": {"filled_shells": {"V 3d": {"electrons_per_atom": 4.3, "centre_eV": -1.94, "lower_mark_eV": -4.3, "upper_mark_eV": -0.5}, "Al 3p": {"electrons_per_atom": 2.3, "centre_eV": -4.13, "lower_mark_eV": -8.4, "upper_mark_eV": -1.1}}, "states_at_the_fermi_level_per_eV_per_atom": 0.4, "mean_states_per_eV_per_atom_in_ranges_from_the_fermi_level": {"−1.5 to 0 eV": 0.34, "−0.3 to 0 eV": 0.32, "0 to 0.3 eV": 0.36, "0 to 1.5 eV": 0.45}, "shares_at_the_fermi_level_percent": {"Al 3p": 45, "V 3d": 25, "the rest": 31}, "states_at_the_fermi_level_per_eV_per_atom_of_its_element": {"V 3d": 1.13, "Al 3p": 0.23}}, "structure": {"origin_choice": 2, "cell": {"a": 14.478}, "sites": [["Mg", "8a", 0.125, 0.125, 0.125], ["Mg", "16c", 0, 0, 0], ["V", "16d", 0.5, 0.5, 0.5], ["Al", "48f", 0.4856, 0.125, 0.125], ["Al", "96g", 0.0584, 0.0584, 0.3257]], "relaxed_in": "r²SCAN", "starting_structure": "a calculated one from the Materials Project"}, "ground_state": {"method": "r²SCAN", "program": "our DFT code", "energy_above_hull_meV_per_atom": 0, "magnetic_order": "none"}, "notes_on_the_results": {"notes": ["Within 1.5 eV of the Fermi level the density of states, per eV and atom and averaged over about 0.1 eV, is highest (0.56) at +1.20 eV. Within 1.5 eV of the Fermi level it is lowest (0.27) at +0.30 eV."]}, "run_times": {"this_property": ["Our DFT code, r²SCAN single point with density of states (46 atoms, 5×5×5 k-mesh, 8×8×8 k-mesh for the density of states): 39 s on 16 vCPUs (AMD EPYC)."]}}